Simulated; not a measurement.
{"formula": "Mg3Ir3CuGa2", "space_group": "P-62m", "property": "plasma frequency and Fermi velocity", "method": {"name": "r²SCAN", "program": "The DFT code and BoltzTraP2 26.3.1", "known_error": "In our tests on 28 metals, its plasma frequencies missed the measured ones by 13% in the median and were mostly too high, most of all in the magnets Fe and FeSn, at 1.7 and 2.6 times the measured."}, "notes": ["BoltzTraP2 interpolated the bands from 144 irreducible k-points. The sums over the Fermi surface are at 300 K, without spin–orbit coupling. The plasma frequency is Drude's, unscreened. All electrons are taken to have one mean free path λ, which isn't calculated. Correlations that make electrons heavier are left out."], "values": {"plasma_frequency_eV": 5.06, "rms_fermi_velocity_1e5_m_per_s": 7.39, "resistivity_times_mean_free_path_1e-16_ohm_m2": 15.0, "lowest_plasma_frequency_eV": 4.72, "highest_plasma_frequency_eV": 5.22, "resistivity_times_mean_free_path_along_best_axis_1e-16_ohm_m2": 14.0, "resistivity_times_mean_free_path_along_worst_axis_1e-16_ohm_m2": 15.6}, "structure": {"cell": {"a": 7.222, "c": 2.883}, "sites": [["Mg", "3f", 0.2818, 0, 0], ["Ir", "3g", 0.6219, 0, 0.5], ["Cu", "1b", 0, 0, 0.5], ["Ga", "2c", "1/3", "2/3", 0]], "relaxed_in": "r²SCAN", "starting_structure": "a calculated one from the Alexandria database"}, "ground_state": {"method": "r²SCAN", "program": "dft", "energy_above_hull_meV_per_atom": 89, "magnetic_order": "none"}, "notes_on_the_results": {"notes": ["The plasma frequency is 5.22 eV in the ab plane and 4.72 along c, with a root mean square of 5.06. On their own k-mesh, these sums have 0.26 states per eV and atom at the Fermi level.", "The resistivity times λ is 15.6 × 10⁻¹⁶ Ω m² in the ab plane and 14.0 along c, with a harmonic mean of 15.0."]}, "run_times": {"this_property": ["r²SCAN single point with band energies, 2 runs (9 atoms, 504 k-points): 22 s (bands at 144 k-points) and 42 s (bands at 72 k-points) on 4 vCPUs.", "r²SCAN single point with band energies (9 atoms, 504 k-points, bands at 320 k-points): 16 s on 16 vCPUs (AMD EPYC).", "BoltzTraP2, band interpolation and Boltzmann transport, 2 runs (9 atoms): 9 s (5 bands, 72 irreducible k-points) and 14 s (6 bands, 144 irreducible k-points) on 4 vCPUs (AMD EPYC).", "Together these used 10 vCPU-minutes."]}}